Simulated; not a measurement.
{"formula": "SrCa2Mg2Ga2", "space_group": "R-3m", "property": "orbital make-up of the electronic states", "method": {"name": "r²SCAN, with Löwdin's projections of the states", "program": "our DFT code", "known_error": "In our tests on 61 crystals, our DFT code and VASP agreed within 0.05 eV on a centre and 1 point on a share nine times in ten, but another choice of orbitals often changes a share by 10 to 60% of itself, and typically moves a centre by 0.1 eV, or by 0.3 for an early metal's d and 0.7 for a metal's p."}, "notes": ["Our DFT code projects the states on free atoms' orbitals, made orthogonal by Löwdin's method, and our own script averages over energy, so counts and shares are approximate.", "A shell's centre is the mean energy of the middle 80% of its filled states, over all its element's atoms, and its marks are the means around their 10% and 90% points. Its count includes its share of the bonds, so a formally empty shell has one too.", "Energies are from the Fermi level, and states are counted down to −17 eV. A shell may have gaps between its marks, so its centre is a mean and needn't be a level. Weight in a distant band can pull a mark far out, and the centre too.", "Densities of states are of both spins, and are converged to about 5%, except beside narrow peaks and in dips. Those at the Fermi level are averaged over about 0.1 eV, so beside a steep edge they take in its tail.", "The rest of the states lies in shells that aren't named, such as most elements' outer s, or in no orbital, as between the atoms. Most metals' empty p shells aren't projected on, so their neighbours' counts and shares take in part of that weight.", "The empty d shells of Sr and Ca are projected on for the shares, and not for the counts.", "The d shells of Sr and Ca are wide enough to take in part of the neighbours' states, so their weight at the Fermi level can be too high."], "structure": {"cell": {"a": 4.875, "c": 28.958}, "sites": [["Sr", "3a", 0, 0, 0], ["Ca", "6c", 0, 0, 0.1308], ["Mg", "6c", 0, 0, 0.4095], ["Ga", "6c", 0, 0, 0.25]], "relaxed_in": "r²SCAN", "starting_structure": "a calculated one from the Alexandria database"}, "values": {"filled_shells": {"Ga 4s": {"electrons_per_atom": 1.6, "centre_eV": -5.84, "lower_mark_eV": -6.6, "upper_mark_eV": -3.0}, "Ga 4p": {"electrons_per_atom": 3.9, "centre_eV": -1.21, "lower_mark_eV": -2.9, "upper_mark_eV": -0.3}}, "states_at_the_fermi_level_per_eV_per_atom": 0.32, "mean_states_per_eV_per_atom_in_ranges_from_the_fermi_level": {"−1.5 to 0 eV": 0.66, "−0.3 to 0 eV": 0.46, "0 to 0.3 eV": 0.31, "0 to 1.5 eV": 0.42}, "shares_at_the_fermi_level_percent": {"Ga 4p": 35, "Ca 3d": 35, "Sr 4d": 13, "the rest": 16}, "states_at_the_fermi_level_per_eV_per_atom_of_its_element": {"Sr 4d": 0.3, "Ca 3d": 0.39, "Ga 4s": 0.004, "Ga 4p": 0.39}}, "ground_state": {"method": "r²SCAN", "program": "our DFT code", "energy_above_hull_meV_per_atom": 46, "magnetic_order": "none"}, "notes_on_the_results": {"notes": ["Within 1.5 eV of the Fermi level the density of states, per eV and atom and averaged over about 0.1 eV, is highest (1.19) at −0.40 eV. It stays above half of that from −0.88 to −0.23 eV. Within 1.5 eV of the Fermi level it is lowest (0.22) at +0.55 eV."]}, "run_times": {"this_property": ["Our DFT code, r²SCAN single point with density of states, 2 runs (7 atoms, 9×9×9 k-mesh, 16×16×16 k-mesh for the density of states): 20 to 25 s each on 16 vCPUs (AMD EPYC).", "Of these, the runs added for the analysis of the shells (methods run: r²SCAN) used 6.7 vCPU-minutes.", "Of these, the runs added for the analysis of the Fermi level (methods run: r²SCAN) used 5.3 vCPU-minutes.", "A calculation may also rest on runs that weren't added for it."]}}